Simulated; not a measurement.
{"fragment": "CHCN", "formula": "C2HN", "face": "TiN(100)", "about": "Part of a network of reactions for the thermal atomic layer deposition of TiN on itself. The slab was cut from the crystal at rev-vdW-DF2's lattice (a = 4.230 Å), and is 6.4 Å thick, with its lowest 50% of atoms held and N and Ti outermost. In rev-vdW-DF2 it had the lowest surface energy of 6 endings with the film's own formula, of 6 low-index faces that aren't polar, each in its smallest cell. In rev-vdW-DF2's tests of this slab with Cl, CO and an adatom, a finer k-mesh than the energies' moved an energy of adsorption by up to 0.03 eV (1.4%), a wider cell (where the site was the same) by 0.010 eV (0.5%), and more held layers by 0.12 eV (6.2%), where the percentages are of those energies' mean size. Its low work function can bring the program's warning of density in the vacuum, but 7.5 Å more vacuum moved the energies of NH₃, NH₂ and Br by under 0.001 eV (0.1% of their binding). Vibrations are taken on a rigid slab, so by the reduced mass the stretch of a bond to one of its N, other than H's, can be a quarter or more too low.", "method": "Plane-wave PAW DFT. rev-vdW-DF2 made the structures and vibrations, from starts that learned potentials proposed, and r²SCAN+rVV10, optB88-vdW and RPBE are single points on those structures. optB88-vdW is close kin to rev-vdW-DF2, so their agreement shows little, and RPBE has no dispersion, so it binds large fragments too weakly. A star marks what is adsorbed. Each fragment is alone in its cell on a clean face, where a film that grows is crowded and rough. Energies are electronic, with no zero-point energy unless they say so. The slab is Ti48N48, with its lowest 48 atoms held, in a cell of 1.07 nm² by 22.5 Å, with a dipole correction. Its k-mesh is 2×2 shifted for structures and 3×3 for energies, which are extrapolated from a Gaussian smearing of 0.2 eV. Each energy had a search for lower electronic states. rev-vdW-DF2's also tested for a magnet, and the other methods have spin only where it found one. Free molecules and solids were relaxed in rev-vdW-DF2 too, in cells and meshes of their own, and each method has one cutoff for them and the slab. Atoms count as bonded within 1.22 times the sum of their covalent radii plus 0.1 Å, and hollows of different stacking aren't told apart. Wavenumbers are with the slab held still, so by the reduced mass the stretch of a bond to one of its atoms is too low, by up to about half where that atom is much the lighter.", "search": "The learned potential PET-MAD relaxed 112 starts, which were made by docking it at random sites. It then tried 64 changes to the lowest. Another learned potential relaxed 144 more starts. DFT relaxed 3 of the proposed structures.", "known_errors": ["Against 9 binding energies of H, O and small molecules on Ru, Rh and Ir, derived from measurements, the mean absolute error was 0.33 eV (29% of the mean size) in rev-vdW-DF2, 0.49 (43%) in r²SCAN+rVV10, 0.33 (29%) in optB88-vdW and 0.29 (25%) in RPBE. In rev-vdW-DF2, all of them were too strong. RPBE's error is mostly that of NH₃ and two alkanes, which it binds too weakly or not at all. In rev-vdW-DF2, 7 differences between them of over 0.2 eV (0.61 on average) were 25% off, and 100% had the right sign. So rev-vdW-DF2 missed our pass mark (0.2 eV and 25%, with differences under 50% off and 85% right in sign). Trends between faces are barely tested. No measured case had a halogen, a precursor or a large ligand, or was on Mo or a compound.", "A random 75 early fragments were searched again, about three times as hard and from another seed. In rev-vdW-DF2 that found a state over 0.1 eV lower (3% of a mean formation energy) in 6 of them, by at most 0.8 eV. The larger ones among them had had about 50 to 65 starts on PET-MAD, where later ones have 112."], "formation_energy_eV": {"reaction": "2 CH4(g) + NH3(g) → CHCN* + 5 H2(g)", "rev-vdW-DF2": 3.58, "r²SCAN+rVV10": 3.75, "optB88-vdW": 3.33, "RPBE": 4.3, "range": "0.97 eV, 26% of their mean size (0.42 eV without RPBE)", "signs": "agree"}, "in_rev-vdW-DF2": {"bonded": "C to 1 Ti (×2); N to 1 Ti", "bonds_to_the_slab_Å": {"C1–Ti(s)": [2.12], "C3–Ti(s)": [2.65], "N4–Ti(s)": [2.03]}, "own_bonds_Å": {"C1–H2": 1.09, "C1–C3": 1.33, "C3–N4": 1.22}, "bader_charge_e": -1.0, "bader_charges_e": {"C1": -0.32, "H2": 0.06, "C3": 0.57, "N4": -1.32}, "work_function_eV": {"clean": 3.17, "with_it": 3.87}, "d_band_centre_of_the_bonded_atoms_when_clean_eV": 0.79, "largest_move_of_a_slab_atom_Å": 0.27, "wavenumbers_cm-1": "117 166 196 361 373 424 522 590 885 1179 1888 3128", "poses_and_their_eV_above_it_on_the_structures_mesh": [["C to 1 Ti (×2); N to 1 Ti", 0.0], ["C to 1 Ti (×2); N to 1 Ti", 0.02], ["C to 1 Ti; N to 1 Ti", 0.53]], "structure_Å": "C1 0.00 0.00 2.23; H2 -0.58 0.39 3.06; C3 1.10 -0.73 2.32; N4 2.10 -1.40 2.11; Ti(s) -0.19 0.13 0.11; Ti(s) 2.31 -1.54 0.10"}, "run_times": ["a search for a fragment's poses with the learned potential PET-MAD (100 atoms): 505 s on 16 vCPUs (Intel Xeon).", "relaxations with a learned potential, and not DFT (100 atoms): 19 s on one shared H100.", "rev-vdW-DF2 relaxation of a slab, 4 runs (96 to 100 atoms): 72 to 310 s each on 16 vCPUs (AMD EPYC, Intel Xeon).", "rev-vdW-DF2 single point on a slab, with a search for lower electronic states, 3 runs (96 to 100 atoms): 50 to 397 s each on 16 vCPUs (AMD EPYC, Intel Xeon).", "r²SCAN+rVV10 single point on a slab, with a search for lower electronic states, 2 runs (96 to 100 atoms): 131 to 235 s each on 16 vCPUs (AMD EPYC).", "optB88-vdW single point on a slab, with a search for lower electronic states, 2 runs (96 to 100 atoms): 79 to 105 s each on 16 vCPUs (Intel Xeon).", "RPBE single point on a slab, with a search for lower electronic states, 2 runs (96 to 100 atoms): 38 to 47 s each on 16 vCPUs (Intel Xeon).", "rev-vdW-DF2 force constants of an adsorbate by finite differences in the DFT code (100 atoms): 313 s on 16 vCPUs (AMD EPYC)."]}